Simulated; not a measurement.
{"formula": "Zr3TaC4", "space_group": "Cmmm", "property": "Raman spectrum", "method": {"name": "harmonic modes at Γ, from force constants by perturbation theory in r²SCAN", "program": "The DFT code, with our own scripts for the modes and their symmetries", "known_error": "In our tests on 8 metals, half of 23 measured Raman lines were met within 2.1%, but three were 13 to 15% off."}, "notes": ["Only a few kinds of bond are examined in naming a mode's motion, so it may also stretch others.", "The lines' areas aren't calculated.", "The k-points can move a metal's low modes far: in our tests a denser mesh raised one by half in one metal, and made a large imaginary one real in another.", "The values leave out spin–orbit coupling."], "caution": "Some of these results are doubtful; see the notes after them.", "values": {"lines_allowed_by_symmetry": 6, "strongest_line_cm-1": null, "strongest_line_percent_of_area": null, "strongest_line_efficiency_1e-9_per_cm_per_sr": null, "total_efficiency_1e-9_per_cm_per_sr": null, "lines": [{"frequency_cm-1": 524, "symmetry": "Ag", "kinetic_energy_and_motion": "C 100%; stretches Ta–C and Zr–C"}, {"frequency_cm-1": 534, "symmetry": "B2g", "kinetic_energy_and_motion": "C 100%; stretches Ta–C and Zr–C"}, {"frequency_cm-1": 574, "symmetry": "B3g", "kinetic_energy_and_motion": "C 100%; stretches Zr–C"}, {"frequency_cm-1": 584, "symmetry": "B1g", "kinetic_energy_and_motion": "C 100%; stretches Zr–C"}, {"frequency_cm-1": 676, "symmetry": "Ag", "kinetic_energy_and_motion": "C 100%; stretches Ta–C and Zr–C"}, {"frequency_cm-1": 708, "symmetry": "B1g", "kinetic_energy_and_motion": "C 100%; stretches Zr–C"}], "optical_modes_by_where_symmetry_allows_them": {"Raman": "2Ag + 2B1g + B2g + B3g", "infrared": "4B1u + 5B2u + 5B3u", "neither Raman nor infrared": "Au"}}, "structure": {"cell": {"a": 6.575, "b": 9.274, "c": 3.28}, "sites": [["Zr", "2a", 0, 0, 0], ["Zr", "4f", 0.25, 0.25, 0.5], ["Ta", "2b", 0.5, 0, 0], ["C", "4h", 0.2601, 0, 0.5], ["C", "4i", 0, 0.2557, 0]], "relaxed_in": "r²SCAN", "starting_structure": "a calculated one from the Alexandria database"}, "ground_state": {"method": "r²SCAN", "program": "dft", "energy_above_hull_meV_per_atom": 1, "magnetic_order": "none"}, "notes_on_the_results": {"notes": ["In r²SCAN the crystal has no gap, so any laser would be in resonance.", "A separate calculation of its harmonic spectrum, by frozen waves, found no imaginary mode at its own wavevectors."]}, "run_times": {"this_property": ["r²SCAN DFPT Γ-point phonons with their ground state (8 atoms, 864 k-points): 3.4 min on 16 vCPUs (AMD EPYC)."]}}